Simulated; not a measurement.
{"material": "amorphous SiO₂/largely crystalline HfO₂ with an oxide layer of 75% Ba and 25% La", "family": "dipole layers between amorphous silica and largely crystalline hafnia", "design": {"dopant": "Ba", "codopant": "La", "share": 25}, "added_cations_1e14_per_cm2": {"Ba": 5.44, "La": 1.81}, "method": "Learned potentials made this structure. NEP89 quenched the two films, and PET-MAD relaxed them, and then, with every mass set to 25 u, melted the middle of the stack at 5000 K, held it at 3200 K for 4.5 ps, cooled it to 1400 K in 9 ps and then to 100 K, and relaxed it. r²SCAN at 500 eV (PAW, Γ point, dipole correction) then relaxed it for up to 12 steps, towards 0.12 eV/Å. Atoms tagged 0 stayed where the potentials put them, and those tagged 2 moved as one body. The undoped stacks' and crystalline oxides' values were calculated beforehand in the DFT code, with the same PAW files. A threshold shift is the vacuum step of a blank, which is the same stack with a layer of HfO₂, less this stack's.", "check_against_measurements": "This method missed its check: for six elements, differences between mean shifts were 0.32 V off, where 0.25 was allowed and predicting no change gives 0.44. That supports a large change's direction, and not its size. The other quantities are unchecked. No measured shift was compared for Ba.", "limits": "There is no silicon channel, gate metal or fixed charge, and the layer was put at the interface by hand. The potentials have no explicit long-range electrostatics. PET-MAD's energies favour large dipoles more than r²SCAN's do, so it probably exaggerates differences between layers. The slab's free faces can set its gap. The melt's height is fixed by an assumed volume for each oxide, which the added thickness mostly repeats.", "note": "This is one small glass. Its step scatters from glass to glass by 0.6 to 1.2 V, depending on the layer, so only the mean of many is a prediction. A state's shares are as the DFT code divides it among the atoms, and another division would give other shares.", "zero_of_the_shifts": "The blank only adds HfO₂ to HfO₂, which should shift nothing, yet its vacuum step lies 0.26 ± 0.05 V from that of the stack with no layer, for an unknown cause. So the zero of these shifts is unsure by about that much, and those from the blank were mostly more negative than the measured ones.", "threshold_shift_of_all_cells_V": {"mean": -1.266, "standard_error": 0.076, "cells": 128, "mean_from_the_stack_with_no_layer": -1.001}, "r2SCAN": {"vacuum_step_hafnia_less_silica_eV": 0.668, "slab_gap_eV": 3.417, "highest_filled_state_shares": {"O": 0.94, "Si": 0.0, "Hf": 0.03, "Ba": 0.02, "La": 0.01}, "lowest_empty_state_shares": {"O": 0.68, "Si": 0.27, "Hf": 0.0, "Ba": 0.04, "La": 0.0}, "threshold_shift_V": -1.695, "largest_force_left_eV_per_angstrom": 0.359, "dopants": {"Ba": {"effective_coordination_number": 5.72, "oxygen_bond_angstrom": 2.743, "share_of_its_oxygens_on_Si": 0.66, "share_of_its_oxygens_on_Hf": 0.38}, "La": {"effective_coordination_number": 6.28, "oxygen_bond_angstrom": 2.466, "share_of_its_oxygens_on_Si": 0.23, "share_of_its_oxygens_on_Hf": 0.77}}, "Si_O_Si_bridges": 43, "oxygens_on_one_Si": 10, "O_O_bonds": 0}, "structure_from_the_learned_potentials": {"cell_angstrom": [10.5, 10.5, 30.0], "elements": "O Si O Si O O O O O O Si O Si O O O O Si O Si O O O Si O O Si O O O O Si Si Si O O Si O Si O O O O O O O Si Si Si O Si O Si Si O Si O O O O Si O Si Si O O O O O O Si O O Hf O O O O O O O Hf O O Hf O O Hf Hf Hf Hf O O O O O Hf O O O O O Hf O Hf Hf Hf O Hf O Hf Hf O O O Hf O Hf Hf O O O O Hf O O O O O O Hf O O Hf O O Hf O O Hf Hf O O O Ba Ba O Ba O La Ba Ba O O O La O O Ba O O", "tags": "10001100010110110101101110011001111100011100111000100111100001000000010011211212221112221112221121211221212112211211211221221222211222112112221111111111111111111", "positions_angstrom": [[0.764, 3.687, 10.033], [8.499, 0.38, 6.62], [6.005, 5.307, 8.213], [9.253, 5.872, 7.155], [0.089, 0.73, 13.907], [7.049, 3.565, 10.01], [2.183, 1.842, 8.401], [8.112, 10.235, 8.063], [0.698, 2.908, 6.481], [5.824, 0.136, 13.646], [9.8, 2.844, 7.328], [9.902, 5.832, 10.717], [1.003, 2.129, 9.525], [5.594, 0.103, 7.594], [0.235, 8.64, 14.714], [8.991, 3.691, 11.739], [1.512, 9.627, 8.07], [6.589, 9.228, 13.342], [10.091, 1.973, 8.664], [9.33, 7.148, 9.999], [4.575, 4.207, 10.189], [7.318, 10.379, 5.608], [7.923, 7.46, 10.764], [4.925, 5.285, 11.401], [4.364, 2.196, 13.066], [7.854, 5.862, 6.323], [1.434, 7.113, 6.306], [1.583, 6.961, 12.026], [2.567, 8.5, 10.102], [1.994, 0.681, 6.041], [9.397, 4.352, 7.694], [1.376, 8.343, 11.261], [10.416, 4.389, 11.206], [2.111, 5.708, 12.924], [6.26, 8.794, 9.246], [5.925, 8.859, 11.854], [5.011, 2.874, 6.405], [5.503, 6.865, 6.105], [4.252, 7.87, 6.113], [10.399, 8.327, 10.478], [8.168, 9.526, 13.167], [1.216, 1.198, 10.769], [9.069, 6.907, 8.419], [4.816, 9.271, 5.397], [6.557, 0.768, 10.062], [5.326, 6.674, 10.66], [7.319, 3.578, 11.62], [2.5, 8.381, 8.461], [2.096, 2.129, 6.797], [8.59, 2.023, 6.598], [6.346, 7.938, 10.593], [5.71, 4.23, 5.824], [5.738, 3.947, 9.089], [0.999, 9.892, 14.024], [2.075, 5.741, 14.477], [5.784, 1.797, 13.703], [2.37, 10.357, 14.82], [1.685, 7.072, 7.926], [0.053, 6.23, 6.187], [9.991, 10.393, 6.314], [1.025, 9.971, 6.54], [6.332, 4.796, 12.153], [6.66, 10.376, 8.776], [6.28, 5.552, 6.612], [3.852, 8.416, 7.58], [5.303, 1.534, 5.523], [3.381, 3.003, 6.371], [5.571, 2.79, 7.95], [1.128, 8.597, 5.711], [0.95, 4.543, 12.457], [5.718, 0.02, 5.971], [2.946, 6.941, 5.62], [6.434, 8.019, 14.374], [9.5, 4.279, 17.062], [6.462, 9.216, 22.783], [6.63, 10.199, 19.006], [10.469, 7.989, 19.448], [6.459, 3.969, 22.784], [2.364, 6.049, 18.186], [8.212, 3.643, 24.595], [8.212, 8.894, 24.596], [4.71, 5.083, 23.078], [1.127, 0.013, 21.043], [1.441, 9.412, 17.374], [9.787, 6.252, 20.402], [9.96, 9.217, 22.78], [1.218, 1.201, 24.543], [8.21, 10.332, 23.07], [2.639, 4.124, 17.534], [9.909, 1.436, 20.488], [8.465, 9.183, 19.163], [9.964, 1.242, 22.589], [4.712, 1.201, 24.542], [2.958, 3.97, 22.785], [6.996, 2.285, 12.552], [1.438, 9.485, 12.402], [4.712, 10.331, 23.071], [3.072, 3.823, 19.448], [1.209, 3.641, 24.603], [8.164, 2.321, 20.025], [9.996, 0.099, 18.976], [6.461, 6.493, 22.593], [2.96, 7.747, 24.174], [8.292, 2.764, 16.949], [2.96, 2.494, 24.17], [2.928, 6.05, 20.147], [9.961, 2.496, 24.171], [2.91, 8.176, 19.884], [2.938, 0.086, 16.78], [1.206, 8.894, 24.597], [1.211, 5.081, 23.077], [1.346, 9.447, 19.432], [4.335, 4.541, 16.662], [2.963, 1.247, 22.583], [8.306, 10.406, 20.992], [3.027, 1.921, 20.34], [4.706, 3.641, 24.598], [6.596, 1.179, 20.478], [4.664, 9.305, 19.296], [9.964, 3.966, 22.784], [8.204, 1.204, 24.54], [0.849, 3.761, 16.606], [1.217, 6.453, 24.547], [1.21, 10.333, 23.07], [5.461, 7.52, 19.253], [2.965, 6.497, 22.59], [2.959, 9.221, 22.788], [9.96, 6.493, 22.593], [8.213, 6.453, 24.548], [2.956, 0.347, 19.016], [6.529, 6.008, 20.158], [6.459, 1.243, 22.584], [4.712, 8.89, 24.596], [6.462, 7.745, 24.175], [1.174, 5.519, 20.92], [9.23, 5.775, 15.827], [9.961, 7.749, 24.172], [4.782, 10.462, 20.968], [4.709, 5.386, 20.906], [6.459, 2.496, 24.168], [8.213, 5.083, 23.075], [4.711, 6.45, 24.552], [1.097, 2.414, 20.167], [8.227, 5.106, 20.98], [8.901, 7.008, 13.669], [8.595, 0.406, 15.741], [3.092, 2.065, 16.827], [2.072, 2.685, 14.339], [5.089, 2.214, 19.665], [0.215, 7.383, 16.9], [4.052, 0.593, 11.094], [5.468, 6.911, 16.614], [3.61, 5.354, 12.311], [9.888, 5.452, 18.592], [4.468, 9.45, 17.264], [5.964, 3.085, 17.469], [8.721, 8.688, 17.267], [6.213, 2.201, 15.172], [9.17, 0.571, 11.456], [8.057, 7.474, 20.114], [6.658, 5.11, 18.421]]}, "structure_after_r2SCAN": {"cell_angstrom": [10.5, 10.5, 30.0], "elements": "O Si O Si O O O O O O Si O Si O O O O Si O Si O O O Si O O Si O O O O Si Si Si O O Si O Si O O O O O O O Si Si Si O Si O Si Si O Si O O O O Si O Si Si O O O O O O Si O O Hf O O O O O O O Hf O O Hf O O Hf Hf Hf Hf O O O O O Hf O O O O O Hf O Hf Hf Hf O Hf O Hf Hf O O O Hf O Hf Hf O O O O Hf O O O O O O Hf O O Hf O O Hf O O Hf Hf O O O Ba Ba O Ba O La Ba Ba O O O La O O Ba O O", "tags": "10001100010110110101101110011001111100011100111000100111100001000000010011211212221112221112221121211221212112211211211221221222211222112112221111111111111111111", "positions_angstrom": [[0.77, 3.727, 10.044], [8.499, 0.38, 6.62], [6.005, 5.307, 8.213], [9.253, 5.872, 7.155], [0.102, 0.621, 13.737], [7.063, 3.578, 9.994], [2.183, 1.842, 8.401], [8.112, 10.235, 8.063], [0.698, 2.908, 6.481], [5.432, 0.118, 13.328], [9.8, 2.844, 7.328], [9.854, 5.821, 10.733], [0.998, 2.172, 9.527], [5.594, 0.103, 7.594], [0.437, 8.5, 14.306], [9.021, 3.649, 11.726], [1.512, 9.627, 8.07], [6.328, 9.26, 13.154], [10.091, 1.973, 8.664], [9.324, 7.141, 10.004], [4.574, 4.189, 10.183], [7.318, 10.379, 5.608], [7.93, 7.526, 10.745], [4.956, 5.256, 11.396], [4.344, 2.369, 12.88], [7.854, 5.862, 6.323], [1.434, 7.113, 6.306], [1.631, 6.935, 11.88], [2.637, 8.476, 10.057], [1.994, 0.681, 6.041], [9.397, 4.352, 7.694], [1.406, 8.318, 11.154], [10.429, 4.41, 11.243], [2.154, 5.78, 12.882], [6.302, 8.749, 9.114], [5.809, 8.902, 11.625], [5.011, 2.874, 6.405], [5.503, 6.865, 6.105], [4.252, 7.87, 6.113], [10.436, 8.302, 10.381], [7.891, 9.669, 13.167], [1.194, 1.258, 10.774], [9.069, 6.907, 8.419], [4.816, 9.271, 5.397], [6.555, 0.752, 10.062], [5.391, 6.608, 10.602], [7.343, 3.558, 11.608], [2.5, 8.381, 8.461], [2.096, 2.129, 6.797], [8.59, 2.023, 6.598], [6.339, 7.918, 10.479], [5.71, 4.23, 5.824], [5.738, 3.947, 9.089], [1.105, 9.853, 13.778], [2.245, 6.042, 14.427], [5.676, 1.762, 13.52], [2.534, 10.353, 14.414], [1.685, 7.072, 7.926], [0.053, 6.23, 6.187], [9.991, 10.393, 6.314], [1.025, 9.971, 6.54], [6.353, 4.768, 12.157], [6.66, 10.376, 8.776], [6.28, 5.552, 6.612], [3.852, 8.416, 7.58], [5.303, 1.534, 5.523], [3.381, 3.003, 6.371], [5.571, 2.79, 7.95], [1.128, 8.597, 5.711], [0.981, 4.606, 12.492], [5.718, 0.02, 5.971], [2.946, 6.941, 5.62], [6.111, 7.962, 14.054], [9.513, 4.214, 16.8], [7.288, 9.116, 22.147], [7.458, 10.098, 18.331], [11.198, 7.927, 18.983], [7.286, 3.869, 22.148], [2.88, 5.849, 17.754], [9.039, 3.543, 23.959], [9.038, 8.794, 23.96], [5.536, 4.983, 22.442], [2.056, 0.065, 20.369], [2.338, 8.996, 16.826], [10.564, 6.181, 19.851], [10.787, 9.117, 22.143], [2.045, 1.101, 23.906], [9.037, 10.232, 22.433], [2.75, 3.777, 17.366], [10.734, 1.322, 19.795], [9.293, 9.023, 18.574], [10.79, 1.142, 21.952], [5.539, 1.101, 23.906], [3.784, 3.87, 22.149], [6.995, 2.242, 12.497], [1.539, 9.544, 12.157], [5.538, 10.231, 22.434], [3.905, 3.662, 19.03], [2.035, 3.541, 23.966], [8.999, 2.198, 19.317], [10.835, -0.057, 18.336], [7.287, 6.393, 21.957], [3.787, 7.647, 23.538], [8.395, 2.65, 16.369], [3.786, 2.394, 23.534], [3.72, 5.933, 19.629], [10.788, 2.396, 23.534], [3.718, 8.016, 19.299], [3.547, -0.027, 16.216], [2.033, 8.794, 23.96], [2.037, 4.982, 22.441], [2.169, 9.263, 18.838], [4.315, 4.254, 16.21], [3.79, 1.147, 21.946], [9.126, 10.33, 20.351], [3.755, 1.696, 19.76], [5.533, 3.541, 23.962], [7.427, 1.048, 19.844], [5.515, 9.191, 18.592], [10.79, 3.866, 22.147], [9.03, 1.104, 23.904], [0.943, 3.593, 16.42], [2.043, 6.354, 23.91], [2.036, 10.233, 22.433], [6.168, 7.337, 18.474], [3.792, 6.397, 21.954], [3.786, 9.121, 22.152], [10.787, 6.393, 21.956], [9.039, 6.353, 23.912], [3.766, 0.136, 18.401], [7.325, 5.962, 19.51], [7.285, 1.144, 21.948], [5.538, 8.791, 23.96], [7.288, 7.645, 23.538], [1.947, 5.369, 20.329], [9.567, 5.523, 15.388], [10.788, 7.649, 23.536], [5.666, 10.23, 20.335], [5.557, 5.303, 20.277], [7.285, 2.396, 23.532], [9.039, 4.983, 22.439], [5.537, 6.35, 23.916], [1.857, 2.322, 19.156], [9.005, 5.01, 20.354], [8.65, 7.164, 13.86], [8.546, 0.305, 15.576], [3.234, 1.882, 16.485], [1.963, 2.593, 14.227], [5.796, 1.975, 19.134], [0.846, 7.026, 16.316], [3.906, 0.576, 11.072], [4.814, 6.755, 15.97], [3.651, 5.386, 12.31], [10.507, 5.472, 18.041], [5.21, 9.462, 16.586], [6.152, 3.136, 17.068], [9.348, 8.432, 16.724], [6.108, 1.895, 15.029], [9.132, 0.538, 11.439], [8.785, 7.418, 19.626], [7.608, 4.932, 17.809]]}, "run_times": ["melt and quench of 2 cells with the learned potential PET-MAD, 64 runs (161 atoms): 2,527 to 5,559 s each on 4 vCPUs (AMD EPYC, Intel Xeon).", "r²SCAN relaxation, 128 runs (161 atoms): 138 to 1,475 s each on 16 vCPUs (AMD EPYC, Intel Xeon).", "HSE06 single point, 4 runs (161 atoms): 414 to 770 s each on 16 vCPUs (AMD EPYC, Intel Xeon)."]}